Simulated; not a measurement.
{"formula": "Hf2MnCo3", "space_group": "R-3m", "property": "magnetic ground state among collinear orders", "method": {"name": "r²SCAN", "program": "dft", "known_error": "On metals of V to Ni other than oxides and halides in our tests, it told rightly whether a magnet has a net moment or is an antiferromagnet in 82 of 96, made strong magnets' net moments 14% too large on average, and gave moments to 13 of 22 that have no magnetic order. Its competing phases and elements may have used any of our builds. Put on one zero, their energies agreed within 0.13 meV per atom in nine of ten, but about one magnetic run in fifty ended in another state."}, "notes": ["The moments are spins alone, and a site's is that within a sphere whose radius is about 0.4 of its atom's shortest bond.", "The values with spin–orbit coupling rest on a further run, with no atom moved and the spins started along c. All the others leave it out.", "Moments that are too large can reverse the polarisation's sign, as they do in iron.", "r²SCAN puts the magnetic metals Cr, Fe and Co too low in energy beside many of their compounds, so one that has been made can seem unstable, most of all where that element is among its competing phases.", "In our tests r²SCAN made most magnetic metals' net moments too large, a few by over half. A weak moment can be several times too large, and even a large one may not be real."], "caution": "Some of these results are doubtful; see the notes after them.", "values": {"magnetic_order": "ferromagnetic", "kind_of_order_is_decided_in_this_method": true, "net_moment_μB_per_formula_unit": 5.45, "magnetisation_T": 0.75, "site_moments_μB": {"Hf": -0.37, "Mn": 2.79, "Co": 1.41}, "spin_polarisation_at_fermi_level_percent": -21, "with_spin_orbit": {"sizes_of_spin_moments_μB": {"Hf": 0.37, "Mn": 2.79, "Co": 1.41}, "net_spin_moment_μB_per_formula_unit": 5.45}, "without_it_on_the_same_k_points": {"sizes_of_spin_moments_μB": {"Hf": 0.37, "Mn": 2.79, "Co": 1.41}, "net_spin_moment_μB_per_formula_unit": 5.44}, "list_of_orders": [{"order": "parallel spins", "energy_meV_per_magnetic_atom": 0}, {"order": "spins opposed in 1/6 of the Co–Mn pairs at 2.45 Å", "energy_meV_per_magnetic_atom": 66}, {"order": "spins opposed in 1/3 of the Co–Mn pairs at 2.45 Å (1.0 μB on Co)", "energy_meV_per_magnetic_atom": 124}, {"order": "spins opposed in half of the Co–Mn pairs at 2.45 Å", "energy_meV_per_magnetic_atom": 140}]}, "structure": {"cell": {"a": 4.948, "c": 11.928}, "sites": [["Hf", "6c", 0, 0, 0.3743], ["Mn", "3a", 0, 0, 0], ["Co", "9d", 0.5, 0, 0.5]], "relaxed_in": "r²SCAN", "starting_structure": "a calculated one from the Alexandria database"}, "ground_state": {"method": "r²SCAN", "program": "dft", "energy_above_hull_meV_per_atom": 72}, "notes_on_the_results": {"notes": ["By their coarse meshes of k-points, the list's energies can be several meV off.", "The polarisation is averaged over about 0.1 eV, and is negative since it favours the minority spin.", "The opposed moments on Hf are too small to count in the order's name, and over 0.5 μB they would make it ferrimagnetic.", "This is the lowest state found from 11 collinear starts. The list's distances and energies, per Mn or Co atom, are from rougher runs with fewer k-points, on the structure relaxed from parallel spins. With the two compared states relaxed and with the full k-points, the best other state lies 57 meV per Mn or Co atom higher. The list leaves out the state without moments, which lies at +338."]}}